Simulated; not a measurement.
{"formula": "PbTaF7", "space_group": "P2_1/m", "property": "Seebeck coefficient against doping and temperature", "of": {"carriers": "electrons"}, "method": {"name": "Boltzmann equation at a constant relaxation time, on HSE06's bands with spin–orbit coupling, as our own script fitted them to its levels and r²SCAN's", "program": "The DFT code and BoltzTraP2 26.3.1", "known_error": "In our only tests with gaps over 1 eV in r²SCAN, on three oxides and TiCoSb, whose gaps reach 2.2 eV, it fell short of all 14 measured coefficients, typically by a third."}, "notes": ["BoltzTraP2 interpolated the bands from 282 k-points that symmetry leaves distinct, and misses further points near the edges by about 1 meV.", "Each mass is that of one parabolic band with as many electrons and the same conductivity or Seebeck coefficient.", "The values without an axis are for grains of all orientations side by side. In so low a symmetry the axes are the conductivity's principal ones, which are found anew at each doping and temperature.", "While one sign of carrier conducts, the coefficient depends on how the relaxation time changes with energy, and not on its length. The second set of values has scattering in proportion to the density of states, which in doped crystals missed measurements by more, nearly always falling short, and sometimes had the wrong sign.", "The highest power factor is sought among the dopings of 10¹⁷ to 10²¹ per cm³ that give the coefficient the carriers' own sign, and leave the Fermi level within 0.5 eV of the gap.", "Doping only moves the Fermi level in the static crystal's bands, which is crude at 10²¹ per cm³. Phonon drag and polarons are left out, and whether the crystal can be so doped or so heated isn't calculated.", "The remaining notes are on the crystal's structure and ground state.", "The gap of a halide in r²SCAN is typically 25 to 35% too narrow, by our tests.", "With spin–orbit coupling a gap in r²SCAN is usually too narrow, so it needn't be nearer the real one than the gap without."], "structure": {"cell": {"a": 4.9, "b": 7.32, "c": 6.79, "beta": 93.92}, "sites": [["Pb", "2e", 0.0147, 0.25, 0.3187], ["Ta", "2e", 0.4639, 0.25, 0.7841], ["F", "2e", 0.1614, 0.25, 0.9488], ["F", "2e", 0.5937, 0.25, 0.5118], ["F", "2e", 0.6381, 0.25, 0.0543], ["F", "4f", 0.1969, 0.0774, 0.6403], ["F", "4f", 0.3264, 0.5303, 0.2097]], "relaxed_in": "r²SCAN", "starting_structure": "a calculated one from the Materials Project"}, "values": {"net_doping_per_cm3": [1e+18, 1e+19, 1e+20, 1e+21], "seebeck_coefficient_microvolt_per_K": {"300 K": [-609, -411, -221, -73], "600 K": [-698, -500, -304, -122], "900 K": [-743, -544, -347, -155]}, "seebeck_coefficient_with_scattering_by_density_of_states_microvolt_per_K": {"300 K": [-549, -352, -165, -28], "600 K": [-637, -439, -243, -66], "900 K": [-687, -489, -291, -102]}, "seebeck_coefficient_by_axis_microvolt_per_K": {"best conducting": {"300 K": [-608, -410, -219, -71], "600 K": [-694, -496, -299, -116], "900 K": [-734, -536, -338, -144]}, "second": {"300 K": [-595, -397, -206, -82], "600 K": [-714, -516, -319, -132], "900 K": [-760, -562, -364, -172]}, "third": {"300 K": [-627, -429, -239, -65], "600 K": [-689, -491, -296, -124], "900 K": [-742, -543, -346, -160]}}, "conductivity_over_relaxation_time_1e18_per_ohm_m_s": {"300 K": [0.012, 0.12, 1.2, 9.5], "600 K": [0.0095, 0.095, 0.93, 7.6], "900 K": [0.0072, 0.072, 0.71, 6.0]}, "conductivity_over_relaxation_time_by_axis_1e18_per_ohm_m_s": {"best conducting": {"300 K": [0.02, 0.2, 1.9, 15], "600 K": [0.016, 0.16, 1.5, 12], "900 K": [0.012, 0.12, 1.1, 9.4]}, "second": {"300 K": [0.0081, 0.081, 0.77, 7.8], "600 K": [0.007, 0.07, 0.69, 6.2], "900 K": [0.0057, 0.057, 0.57, 5.0]}, "third": {"300 K": [0.0075, 0.075, 0.76, 5.2], "600 K": [0.0058, 0.058, 0.56, 4.4], "900 K": [0.0043, 0.043, 0.42, 3.5]}}, "fermi_level_above_the_conduction_band_bottom_eV": {"300 K": [-0.12, -0.06, 0.01, 0.12], "600 K": [-0.3, -0.18, -0.06, 0.1], "900 K": [-0.51, -0.33, -0.15, 0.06]}, "conductivity_mass_in_electron_masses": {"300 K": [2.4, 2.4, 2.4, 3.0], "600 K": [3.0, 3.0, 3.0, 3.7], "900 K": [3.9, 3.9, 4.0, 4.7]}, "seebeck_mass_in_electron_masses": {"300 K": [2.4, 2.4, 2.5, 2.5], "600 K": [2.4, 2.4, 2.4, 2.3], "900 K": [2.3, 2.3, 2.3, 2.1]}, "highest_power_factor_over_relaxation_time_1e10_W_per_m_K2_s": {"300 K": 6.6, "600 K": 13, "900 K": 15}, "doping_at_that_power_factor_per_cm3": {"300 K": 3e+20, "600 K": 5e+20, "900 K": 7e+20}, "seebeck_coefficient_at_that_power_factor_microvolt_per_K": {"300 K": -138, "600 K": -173, "900 K": -186}, "gap_of_these_bands_eV": 6.33}, "ground_state": {"method": "r²SCAN", "program": "dft", "energy_above_hull_meV_per_atom": 0, "magnetic_order": "none"}, "notes_on_the_results": {"notes": ["The bands are r²SCAN's, corrected by a fit to HSE06's own levels at 39 k-points. Near the edges the fit misses a point that is left out of it by about 2 meV, on average.", "The bands have a gap of 6.33 eV, against a gap of 5.27 eV in r²SCAN with spin–orbit coupling.", "Within 0.3 eV of their bottom, the conduction bands have minima at the zone-boundary point k = (0.5, 0, −0.5) (one valley). Here k is in the reciprocal axes of the conventional cell. Valleys with a barrier of under 15 meV between them count as one."]}, "run_times": {"this_property": ["r²SCAN+SOC single point with band energies, 8 runs (18 atoms, 40 k-points): from 14 s (bands at 14 k-points) to 35 s (bands at 68 k-points) on 16 vCPUs (AMD EPYC), summing to 3.1 min.", "Gaussian-process model of a hybrid's correction to the bands, 3 runs: 2 to 3 s each on 4 vCPUs, summing to 7 s.", "HSE06+SOC single point with band energies, 2 runs (18 atoms, 16 k-points, light settings): 94 s (bands at 12 k-points) and 2.9 min (bands at 18 k-points) on 16 vCPUs (AMD EPYC).", "BoltzTraP2, band interpolation and Boltzmann transport (18 atoms, 10 bands, 282 irreducible k-points): 8 s on 4 vCPUs (Intel Xeon).", "BoltzTraP2, band interpolation and search for valleys (18 atoms, 10 bands, 282 irreducible k-points): 3 s on 4 vCPUs (Intel Xeon).", "Together these used 2.0 vCPU-hours."]}}